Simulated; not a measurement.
{"formula": "CuGaSe2", "space_group": "I-42d", "property": "point defect", "of": {"defect": "Se on Ga's site"}, "method": {"name": "r²SCAN supercell at one k-point, searched from several starting structures in PBEsol, corrected for its size, and set against HSE06's band edges, with the energies of the states that are stable or nearly so from a larger supercell of 128 atoms", "program": "VASP 6.6.1, with our DFT code for the band edges and the permittivity, and pydefect 0.10.1 for the correction", "known_error": "This sort of defect wasn't checked systematically, but donors' levels deeper than 0.1 eV were 0.4 eV from measured ones on average, and anion vacancies' 0.6 eV; formation energies were 0.5 eV off for Schottky and Frenkel pairs, nearly all in halides, and a like calculation of neutral oxygen vacancies was 0.8 eV off; those tests had no larger supercell."}, "notes": ["Charges from +3 to −3 were calculated, in a supercell of 48 atoms whose images lie 10.5 Å apart. There, at one mean-value k-point, away from Γ, VASP relaxed 22 defect structures with PBEsol, and then, with r²SCAN, the best at each charge that the defect held. A relaxation stops, often at its first step in the second functional, once it is predicted to gain under 4 meV more in the first or 8 meV in the second, and that gain is counted. One that runs out of steps may have up to 50 meV left. The size correction (after Kumagai and Oba) uses a static permittivity of 11.7 to 12.5 by axis.", "The remaining notes are on the crystal's structure and ground state.", "r²SCAN puts Cu's and Ag's filled d levels too high, so such a compound's gap is typically 0.6 to 1.1 eV too narrow, and can close."], "caution": "Some of these results are doubtful; see the notes after them.", "structure": {"cell": {"a": 5.608, "c": 11.099}, "sites": [["Cu", "4a", 0, 0, 0], ["Ga", "4b", 0, 0, 0.5], ["Se", "8d", 0.2464, 0.25, 0.125]], "relaxed_in": "r²SCAN", "starting_structure": "a measured one from the Crystallography Open Database"}, "values": {"host_band_gap_eV": 1.35, "stable_charges": [1, 0, -1], "transition_levels": [{"charges": "+1/0", "above_valence_band_eV": 0.48, "below_conduction_band_eV": 0.87}, {"charges": "0/-1", "above_valence_band_eV": 0.85, "below_conduction_band_eV": 0.5}], "formation_energy_with_fermi_level_at_valence_band_top_eV": {"+1": 1.12, "0": 1.59, "-1": 2.44, "-2": 4.06, "-3": 5.51}, "formation_energy_with_fermi_level_in_mid_gap_eV": 1.59, "growth_for_these_energies": {"favours_the_defect": "most", "chemical_potentials_from_elements_at_0_K_eV": {"Se": 0.0, "Ga": -1.82}, "in_equilibrium_with": ["elemental Se", "solid Cu₂GaSe₃ from OQMD"]}, "opposite_growth": {"chemical_potentials_from_elements_at_0_K_eV": {"Se": -0.91, "Ga": -0.47}, "in_equilibrium_with": ["elemental Cu", "solid GaSe from the Materials Project"], "adds_to_formation_energy_eV": 2.26}, "unpaired_electrons": {"+1": 0, "0": 1, "-1": 0}, "capture_of_a_carrier": {"charge_before": -1, "captures": "hole", "zero_phonon_line_eV": 0.85, "relaxation_energy_eV": 0.11, "mean_phonon_energy_meV": null, "huang_rhys_factor": null, "classical_barrier_to_nonradiative_capture_eV": null, "emission_peak_if_radiative_eV": 0.73, "emission_width_at_300_K_eV": 0.18}}, "ground_state": {"method": "r²SCAN", "program": "our DFT code", "energy_above_hull_meV_per_atom": 0, "magnetic_order": "none"}, "notes_on_the_results": {"notes": ["Aligned by the mean electrostatic potential, HSE06's valence-band top lies 0.58 eV below r²SCAN's, and its conduction-band bottom 0.21 eV above r²SCAN's, whose gap is 0.56 eV with the supercell's settings. Unless it is said below, a deep level stays put while those edges move, so its depth changes by that edge's shift.", "With r²SCAN, VASP also relaxed the states that are stable or nearly so in a larger supercell, of 128 atoms whose images lie 15.8 Å apart, and corrected them likewise. That changed their energies by −0.05 eV at +1, +0.06 eV at 0, +0.03 eV at −1 and +0.20 eV at −2. The results include those changes, while the structures, the relaxation that follows a capture and any other state's energy are the first cell's. Counting from the valence-band top, the first cell alone gave (+1/0) at 0.37 eV; (0/−1) at 0.88 eV. A still larger cell might move (+1/0) by up to as much again, either way.", "At a charge of +1, it has 4 Se at 2.60 to 2.65 Å, where Ga had 4 Se at 2.43 Å. At a charge of 0, with one unpaired electron and 58% of the atoms' spin on two Se and one Cu, it has 3 Se at 2.54 to 2.59 Å, where Ga had 4 Se at 2.43 Å, and lies 0.7 Å off the site. At a charge of −1, it has 3 Se at 2.53 to 2.60 Å, where Ga had 4 Se at 2.43 Å, and lies 0.9 Å off the site.", "At a charge of −3 it or the atoms near it can rearrange, but the best such structure that was found misses being stable by 0.37 eV where it comes nearest: it has 1 Ga at 2.47 Å and 2 Se at 2.53 to 2.65 Å, where Ga had 4 Se at 2.43 Å, and lies 1.4 Å off the site, and one Se atom has moved 1.0 Å away from the defect's site.", "At a charge of −1 the defect can capture a hole from the valence-band top, which frees 0.85 eV. The atoms then move, by 2.7 amu^½ Å in mass-weighted distance, and give 0.11 eV to phonons, so the emission peaks at 0.73 eV. Of that relaxation, 0.04 eV is the correction for the cell's size, mostly for the ions' polarisation beyond it. The motion and its forces are only those within the cell. They relax too little within the cell for the phonons' energy to be told from noise, but by a classical estimate the band is 0.18 eV wide at half its height at 300 K. As it came, that energy is 19 meV, for a Huang–Rhys factor of 5.9, which is only for information. The two states' parabolas cross 1.2 eV up, which is the classical barrier to capture without light. Any error in HSE06's gap passes into these energies. With so little relaxation the barrier can't be told from noise either. In our tests in GaN, this method's emission peaks were 0.15 to 0.9 eV too low.", "The level (+1/0) lies inside r²SCAN's own valence band, and would leave the gap if it moved with that edge to HSE06's. Only the nearest neighbours are listed, so longer bonds may be left out."]}, "run_times": {"this_property": ["Our DFT code, r²SCAN single point (8 atoms, 75 k-points): 12 s on 4 vCPUs (Intel Xeon).", "Our DFT code, HSE06 single point with band energies (8 atoms, 5×5×5 k-mesh, bands at 1 k-point): 2.5 min on 16 vCPUs (Intel Xeon).", "Our DFT code, r²SCAN single point with band energies (8 atoms, 5×5×5 k-mesh, bands at 4 k-points): 17 s on 4 vCPUs (Intel Xeon).", "Our DFT code, r²SCAN DFPT Γ-point phonons, permittivity and Born charges with their ground state (8 atoms, 245 k-points, 245-point k-mesh for the density and further k-points of its own for the field's response): 2.4 min on 16 vCPUs (Intel Xeon).", "pydefect, finite-size charge corrections, 27 runs: 1 to 3 s each on 4 vCPUs, summing to 56 s.", "Its runs, timed or not, include those on the perfect crystal, and any on an element, but not those behind its hull of competing phases."]}}